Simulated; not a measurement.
{"formula": "SrHfN2", "space_group": "P4/nmm", "property": "phonon spectrum", "method": {"name": "harmonic phonons by finite displacements in r²SCAN", "program": "The DFT code for the forces and phonopy 4.13 for the interpolation, with our own scripts for the force constants and sums", "known_error": "In our tests of r²SCAN on insulators without moments, the highest optical frequency at Γ, without any longitudinal shift, was typically 1.3% from the measured one (91 crystals) and the entropy at 298 K 1.2% (62), with nine in ten within about 6 and 4%, but one soft polar mode was 30% too low."}, "notes": ["The force constants are from frozen waves at 7 distinct wavevectors, on a superlattice that is at least 11 Å across.", "The LO–TO splitting is from Born charges and ε∞ found by perturbation theory with r²SCAN.", "The optical frequencies at Γ are without the shift of the longitudinal modes.", "The sums over the modes are given whether or not the crystal survives to each temperature, and leave out anharmonicity and thermal expansion.", "An instability between the calculated wavevectors could be missed, as could a weak one to a uniform strain.", "The Debye temperature is that of a Debye spectrum with the same mean frequency, and can lie far from the usual one, which rests on the sound waves.", "The dispersion's lines are in the reciprocal axes of the conventional cell, and run from Γ up to the wave that doubles the primitive cell. A point with * is interpolated, which is least sure for the lowest branches, and can make a real mode imaginary. At ζ = 0 the longitudinal modes have their shift for that direction.", "The values leave out spin–orbit coupling.", "The remaining notes are on the crystal's structure and ground state.", "The gap in r²SCAN is typically 20 to 30% too narrow, by our tests."], "structure": {"origin_choice": 2, "cell": {"a": 4.027, "c": 8.218}, "sites": [["Sr", "2c", 0.25, 0.25, 0.3574], ["Hf", "2c", 0.25, 0.25, 0.9072], ["N", "2a", 0.75, 0.25, 0], ["N", "2c", 0.25, 0.25, 0.6651]], "relaxed_in": "r²SCAN", "starting_structure": "a calculated one from the Open Quantum Materials Database"}, "values": {"has_imaginary_modes": false, "highest_frequency_cm-1": 791, "optical_frequencies_at_gamma_cm-1": [78, 78, 102, 102, 143, 154, 154, 167, 186, 208, 208, 247, 247, 341, 448, 448, 493, 653, 660, 660, 744], "highest_longitudinal_frequency_at_gamma_cm-1": 775, "frequencies_at_zone_boundary_cm-1": {"Z": [46, 46, 59, 59, 86, 104, 104, 113, 145, 145, 169, 210, 229, 229, 233, 233, 343, 448, 448, 521, 660, 660, 743, 777], "R": [81, 81, 84, 84, 108, 108, 133, 133, 179, 179, 208, 208, 251, 251, 318, 318, 398, 398, 584, 584, 620, 620, 743, 743], "X": [84, 84, 108, 108, 113, 113, 133, 133, 148, 148, 213, 213, 250, 250, 335, 335, 388, 388, 583, 583, 626, 626, 737, 737], "M": [85, 85, 105, 105, 121, 121, 121, 121, 189, 189, 208, 208, 224, 224, 324, 324, 326, 326, 517, 517, 627, 627, 790, 790], "A": [89, 89, 116, 116, 128, 128, 138, 138, 174, 174, 206, 206, 227, 227, 298, 298, 344, 344, 517, 517, 623, 623, 791, 791]}, "dispersion_cm-1": {"(ζ, 0, 0)": {"ζ = 0": [0, 0, 0, 78, 102, 102, 104, 143, 154, 154, 167, 186, 208, 232, 247, 247, 341, 448, 493, 650, 653, 660, 660, 744], "ζ = 1/8*": [28, 37, 49, 82, 101, 103, 105, 142, 154, 166, 167, 188, 213, 249, 256, 263, 335, 461, 482, 635, 650, 656, 683, 742], "ζ = 1/4*": [58, 62, 91, 96, 97, 104, 107, 146, 152, 158, 189, 198, 227, 253, 297, 299, 332, 455, 495, 624, 642, 646, 709, 741], "ζ = 3/8*": [75, 87, 91, 107, 109, 116, 118, 145, 148, 150, 206, 208, 240, 255, 324, 326, 357, 421, 540, 618, 622, 636, 727, 740], "ζ = 1/2": [84, 84, 108, 108, 113, 113, 133, 133, 148, 148, 213, 213, 250, 250, 335, 335, 388, 388, 583, 583, 626, 626, 737, 737]}, "(ζ, ζ, 0)": {"ζ = 0": [0, 0, 0, 78, 102, 102, 104, 143, 154, 154, 167, 186, 208, 232, 247, 247, 341, 448, 493, 650, 653, 660, 660, 744], "ζ = 1/8*": [22, 39, 80, 83, 97, 105, 107, 139, 163, 166, 166, 192, 218, 261, 266, 275, 316, 469, 472, 632, 644, 656, 699, 744], "ζ = 1/4*": [51, 75, 93, 95, 101, 114, 130, 148, 150, 173, 192, 209, 227, 283, 291, 296, 323, 421, 498, 599, 625, 650, 745, 760], "ζ = 3/8*": [77, 91, 100, 107, 114, 117, 119, 132, 173, 179, 214, 215, 222, 249, 314, 315, 329, 359, 513, 544, 626, 634, 778, 782], "ζ = 1/2": [85, 85, 105, 105, 121, 121, 121, 121, 189, 189, 208, 208, 224, 224, 324, 324, 326, 326, 517, 517, 627, 627, 790, 790]}, "(0, 0, ζ)": {"ζ = 0": [0, 0, 0, 78, 78, 102, 102, 154, 154, 167, 173, 186, 208, 208, 247, 247, 341, 448, 448, 522, 660, 660, 744, 775], "ζ = 1/8*": [14, 14, 25, 76, 76, 102, 102, 152, 152, 162, 167, 194, 210, 210, 246, 246, 342, 448, 448, 522, 660, 660, 744, 776], "ζ = 1/4*": [27, 27, 50, 71, 71, 103, 103, 144, 149, 149, 168, 203, 216, 216, 243, 243, 342, 448, 448, 522, 660, 660, 743, 776], "ζ = 3/8*": [39, 39, 64, 64, 72, 104, 104, 125, 146, 146, 169, 209, 224, 224, 238, 238, 343, 448, 448, 521, 660, 660, 743, 777], "ζ = 1/2": [46, 46, 59, 59, 86, 104, 104, 113, 145, 145, 169, 210, 229, 229, 233, 233, 343, 448, 448, 521, 660, 660, 743, 777]}}, "density_of_states": {"bin_width_cm-1": 40, "percent_of_modes": [1, 5, 21, 10, 9, 8, 7, 7, 4, 2, 1, 2, 2, 2, 2, 6, 3, 0, 5, 3]}, "mean_frequency_cm-1": 302, "mean_frequency_by_element_cm-1": {"Sr": 119, "Hf": 175, "N": 457}, "debye_temperature_of_the_mean_frequency_K": 580, "widest_gap_cm-1": 0, "zero_point_energy_meV_per_atom": 56.2, "vibrational_free_energy_meV_per_atom": {"50 K": 56, "100 K": 53, "200 K": 40, "298 K": 18, "600 K": -88, "1000 K": -284}, "vibrational_entropy_J_per_K_mol_atoms": {"50 K": 2.4, "100 K": 8.0, "200 K": 17.8, "298 K": 25.2, "600 K": 40.7, "1000 K": 52.9}, "isochoric_heat_capacity_J_per_K_mol_atoms": {"50 K": 5.1, "100 K": 11.1, "200 K": 17.1, "298 K": 20.2, "600 K": 23.4, "1000 K": 24.4}, "isochoric_specific_heat_at_298_K_J_per_g_K": 0.275, "mean_on_site_force_constant_N_per_m": {"Sr": 85, "Hf": 438, "N": 207}, "rms_displacement_along_one_axis_at_298_K_Å": {"Sr": 0.093, "Hf": 0.059, "N": 0.092}, "rms_displacement_along_one_axis_at_0_K_Å": {"Sr": 0.043, "Hf": 0.027, "N": 0.06}, "rms_displacement_by_axis_at_298_K_Å": {"Sr": {"c": 0.079, "perpendicular to c": 0.099}, "Hf": {"c": 0.06, "perpendicular to c": 0.059}, "N": {"c": 0.093, "perpendicular to c": 0.091}}}, "ground_state": {"method": "r²SCAN", "program": "dft", "energy_above_hull_meV_per_atom": 0, "magnetic_order": "none"}, "notes_on_the_results": {"notes": ["The zone's boundary is listed only where a wave doubles the cell. The softest mode there has 86% of its kinetic energy on Hf and 11% on N, and moves the atoms mostly perpendicular to c.", "The spectrum has no gap wider than 6 cm⁻¹."]}, "run_times": {"this_property": ["r²SCAN single point, 9 runs (8 atoms, 256 k-points): 14 to 33 s each on 4 vCPUs (AMD EPYC), summing to 3.9 min.", "r²SCAN single point, 24 runs: from 14 s (16 atoms, 128 k-points) to 47 s (32 atoms, 64 k-points) on 16 vCPUs (AMD EPYC), summing to 11 min.", "r²SCAN DFPT permittivity and Born charges with their ground state (8 atoms, 128 k-points, further k-points of its own for the field's response): 74 s on 4 vCPUs (AMD EPYC).", "phonopy, phonon spectrum and thermal properties from given force constants (8 atoms): 2 s on 4 vCPUs (AMD EPYC).", "phonopy, phonon density of states from given force constants (8 atoms): 2 s on 4 vCPUs (AMD EPYC).", "phonopy, phonon dispersion from given force constants (8 atoms): 2 s on 4 vCPUs (AMD EPYC).", "Together these used 3.2 vCPU-hours."]}}